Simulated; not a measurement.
{"title": "A matched pair for the selective deposition of HfO₂: HfCpCl₃, with no inhibitor, on Cu(111) and on HfO₂", "precursor": "HfCpCl₃ [trichloro(cyclopentadienyl)hafnium]", "series": ["Selective deposition: each precursor, with no inhibitor, on two surfaces. The first is bare Cu(111), and the second is amorphous HfO₂ with 6.7 OH per nm²", "Selective deposition: HfCpCl₃ [trichloro(cyclopentadienyl)hafnium], with no inhibitor, on two surfaces. The first is bare Cu(111), and the second is each member in turn"], "method": "Plane-wave PAW DFT, on periodic slabs. Learned potentials quenched any glass and proposed the poses and paths, and r²SCAN+rVV10 refined the lowest, so it gives the structures, bond lengths and charges. The other functionals' energies are single points on those structures, with hybrids only where the slab has a gap. A lower pose or path may exist, and only a few sorts of first reaction were searched.", "known_errors": "Such calculations failed our test of whether they predict a measured selectivity. A kinetic rule, which we fixed beforehand, turned their energies into a call of growth on one surface, on the other, or with no selectivity. It was right for 22 of 50 published cases (44%), where always saying “no selectivity” is right for 25. Of the 25 selective cases it got 6 and had 3 backwards, and it called 9 of the other 25 selective. Where all the functionals agreed it was right for 19 of 38. On 24 further cases it got 11, as does that same guess. This tests the slabs, the energies and that rule together, and says nothing of any one energy's accuracy. The simpler comparisons of rates that are given here weren't tested themselves, and neither they nor the methods' agreement should be read as a forecast of whether or where a film grows. Each surface is one small, ideal patch, which is taken to stay as it is. A rate is that of the most reactive site that was found, however scarce, so a face with few such sites can seem as reactive as one with many. Steps, grain boundaries, dirt, later reactions, the precursor's decomposition in the gas and the growth of nuclei are left out, so a ratio of first steps' rates isn't a film's selectivity. This method's transition states missed our check against measurements: r²SCAN+rVV10 put 18 of 19, mostly of small molecules on silicon and metals, lower against the gas than experiments do, and was off by 0.38 eV on average (76% of their mean size, or 3.7 decades in a rate at 250 °C), and rev-vdW-DF2 by 0.30 eV (59%). A second check judged r²SCAN+rVV10's mean errors by pass marks that we fixed beforehand. Its measurements are mostly of small molecules, and its desorptions mostly of weakly bound ones, near 200 K. The 55 free-energy barriers to desorption from metals were 22% off, mostly too high, which passes, but is no better than guessing one value for all (rev-vdW-DF2 was 30% off, mostly too low, and misses). Without Au and Ag r²SCAN+rVV10's error is 32%, which would miss. The 31 on bare oxides and graphite were 18% off, which passes (rev-vdW-DF2 was 29% off, and misses). The 20 prefactors of desorption were 1.5 decades off, mostly too high, which only just passes, but is no better than guessing one value for all. The 16 free-energy barriers to a first reaction on metals were 26% off, mostly too low, which misses (rev-vdW-DF2 was 26% off, mostly too low, and misses). The 14 free-energy barriers to a layer's decomposition on metals were 51% off, mostly too high, which misses, and is no better than guessing one value for all (rev-vdW-DF2 was 50% off, and misses). The worst was four times too high, in a perfect layer that left its fragments no free site, and 3 more layers gave no value. The 10 chances that a precursor reacts at a collision were 4.2 decades off, too high in 8, which misses, and is no better than guessing one value for all (rev-vdW-DF2 was 4.0 decades off, too high in 8, and misses). About half of those references are our estimates from the dose that saturates a face, whereas the calculation is for its best site. The 12 chances that H₂ or CH₄ reacts at a collision with a metal were 1.6 decades off, too high in 12, which passes (rev-vdW-DF2 was 1.0 decades off, too high in 10, and passes). The 43 full layers' densities were 27% off, which misses. On metals the outcome was right for 42 of 43 molecules that react on heating, and 18 of 27 that leave whole, which misses. Another 5 of its slowest cases hadn't ended. No rate was checked for a precursor of Mo, Ru or Hf, on a native oxide, or for any precursor on a layer.", "definitions": "Energies are electronic ones, in eV, with no zero-point term. A binding energy, a top and a reaction energy count from the surface and the molecule apart, and are negative where they lie lower. A reaction's top is its highest saddle, or what stands in for one, and its products may lie higher still. Its barrier is that top above the whole molecule's bound state, as it's given. No barrier was searched between that state and the gas or a path's start, so the desorption barrier is taken as the binding's size. A reaction's values are those of the site where its path was followed, and its product may lie lower at another. A table of the fastest reaction's rates takes each method's own fastest at each temperature. A star marks what is bound to the surface, and ·H a molecule or ligand that has taken up a hydrogen.", "rates": {"about": "Rates are by transition-state theory, from each named method's energies on r²SCAN+rVV10's structures, with a value for each temperature. The spread is the range of the methods' logarithms. rev-vdW-DF2 and optB88-vdW are close kin, so their agreement shows little. Gases are ideal, with their translation, rigid rotation, symmetry number and spin. Calculated vibrations are r²SCAN+rVV10's harmonic ones, of the whole molecule and of the surface's light atoms that it engages. A small imaginary one counts as real, and any under 50 cm⁻¹ is raised to that. Estimated vibrations come from a rule of ours, which turns a gas's rigid motions into soft vibrations and is fitted to calculated ones, so their prefactors are only typical ones. On 919 calculated states, most of them outside that fit, it misses the free energy's thermal part by 12% on average (about 13-fold in a rate at 280 °C), and by far more with bulky ligands, so it's shifted to match a like calculated state where there is one. Every site is taken to cover 0.2 nm², to match the calculated one, to ignore its neighbours and to trap each molecule that strikes it while it's empty. Desorption follows from that by detailed balance. “At once” marks a constant over kT/h, about 10¹³ s⁻¹, where this theory fails and no spread is given. A reaction's rate is how fast an unreacted site is converted for good, if that were its only reaction. A product can fall back until its by-product leaves, or until a further step uses it up, which is assumed to take a second. Only the time that a site spends unreacted is counted, so a rate can exceed that step's. The rate includes the wait for a molecule, so it can't exceed the collisions, and methods that all reach that limit may still differ on the barrier. Tunnelling, other conformers and a weakly bound molecule's free gliding are left out, so the spread isn't the whole error. These are single steps on an ideal face, and not rates of growth.", "celsius": [150, 250, 350], "pressures_Pa": {"precursor": 10}}, "surfaces": {"Cu(111)": {"is": "bare Cu(111)", "work_function_eV": {"r²SCAN+rVV10": 4.93}}, "HfO₂": {"is": "amorphous HfO₂ with 6.7 OH per nm²", "note": "This is one patch of 1.2 nm² of one glass, whose sites differ from each other and from other patches'.", "slab's_band_edges_from_the_vacuum_eV": {"r²SCAN+rVV10": {"highest_filled": -5.69, "lowest_empty": -1.4}, "HSE06-D3(BJ)": {"highest_filled": -6.39, "lowest_empty": -1.07}}}}, "precursor_on_the_clean_surfaces": {"Cu(111)": {"cell": "0.88 nm², 64 atoms before the gas, 4×4 k-points and 510 eV", "whole_molecule": {"held_by": "2 bonds between its Hf and the face's Cu and 4 bonds between its Cl and the face's Cu", "shortest_distances_Å": {"its Hf to the face's Cu": 2.65, "its Cl to the face's Cu": 2.46}, "its_most_stretched_bond": "Hf–Cl, by 10%", "bader_charge_of_the_bound_molecule_e": -0.16, "binding_energy_eV": {"r²SCAN+rVV10": -1.17, "rev-vdW-DF2": -0.66, "optB88-vdW": -0.73, "spread": "0.51 eV (44%)"}, "vibrations": "calculated", "desorption": {"log10_prefactor_per_second_at_250_C": 17.7, "log10_rate_constant_per_second": {"r²SCAN+rVV10": [5.0, 7.5, 9.1], "rev-vdW-DF2": [11.0, 12.3, "at once"], "optB88-vdW": [10.2, 11.7, 12.6], "spread": [6.0, 4.8, null]}}}, "fastest_reaction_by_r²SCAN+rVV10_at_250_C": {"equation": "HfCpCl₃ → Hf(C₅H₅)Cl₂* + Cl*", "doubts": ["Some of these results are doubtful; see the notes after them."], "sort": "scission of its Hf–Cl bond", "lengths_at_its_top_Å": {"Hf–Cl, parting": 2.96}, "bader_charge_of_the_gas's_atoms_at_its_end_e": -0.2, "barrier_eV": {"r²SCAN+rVV10": 0.08, "rev-vdW-DF2": 0.09, "optB88-vdW": 0.09, "spread": "0.01 eV"}, "top_eV": {"r²SCAN+rVV10": -1.09, "rev-vdW-DF2": -0.57, "optB88-vdW": -0.64, "spread": "0.52 eV (48%)"}, "reaction_energy_eV": {"r²SCAN+rVV10": -1.33, "rev-vdW-DF2": -0.76, "optB88-vdW": -0.83, "spread": "0.57 eV (43%)"}, "vibrations": "calculated", "log10_prefactor_per_second_at_250_C": 12.6, "notes_on_the_results": {"doubts": ["By r²SCAN+rVV10 at 250 °C its product mostly falls back, so its rate rests on the assumed further step, and would be higher if that is quicker, as when its parts move apart on the metal or one of them desorbs."]}}, "log10_rate_of_the_fastest_reaction_per_site_per_second": {"r²SCAN+rVV10": [1.2, -1.6, -3.5], "rev-vdW-DF2": [-5.5, -7.1, -8.1], "optB88-vdW": [-4.8, -6.5, -7.6], "spread": [6.7, 5.5, 4.6]}, "other_reactions": [{"equation": "HfCpCl₃ → HfCl₃* + C₅H₅*", "r²SCAN+rVV10": {"top_eV": -0.15, "reaction_energy_eV": -1.06}, "notes_on_the_results": {"doubts": ["At 250 °C its product mostly falls back."]}}]}, "HfO₂": {"cell": "1.19 nm², 105 atoms before the gas, 1×1 k-points and 540 eV", "whole_molecule": {"held_by": "2 bonds between its Hf and the face's O, 1 bond between its Cl and the face's Hf and 2 hydrogen bonds between its Cl and the face's H", "shortest_distances_Å": {"its Hf to the face's O": 2.17, "its Cl to the face's Hf": 2.77, "its Cl to the face's H": 2.26}, "its_most_stretched_bond": "Hf–Cl, by 9%", "bader_charge_of_the_bound_molecule_e": -0.1, "binding_energy_eV": {"r²SCAN+rVV10": -2.4, "rev-vdW-DF2": -1.95, "optB88-vdW": -2.2, "HSE06-D3(BJ)": -2.55, "ωB97M-V": -2.57, "spread": "0.62 eV (26%)"}, "vibrations": "calculated", "desorption": {"log10_prefactor_per_second_at_250_C": 19.2, "log10_rate_constant_per_second": {"r²SCAN+rVV10": [-7.9, -2.7, 0.8], "rev-vdW-DF2": [-2.5, 1.7, 4.5], "optB88-vdW": [-5.5, -0.7, 2.4], "HSE06-D3(BJ)": [-9.7, -4.1, -0.4], "ωB97M-V": [-9.8, -4.3, -0.5], "spread": [7.3, 6.0, 5.0]}}}, "fastest_reaction_by_r²SCAN+rVV10_at_250_C": {"equation": "O–H* + HfCpCl₃ → O–HfCl₃* + CpH", "sort": "exchange of its C₅H₅ with the face's O–H", "lengths_at_its_top_Å": {"O–H, parting": 1.35, "H–C, forming": 1.31, "Hf–O, forming": 1.98}, "barrier_eV": {"r²SCAN+rVV10": 1.17, "rev-vdW-DF2": 1.04, "optB88-vdW": 1.03, "HSE06-D3(BJ)": 1.25, "ωB97M-V": 1.43, "spread": "0.40 eV (34%)"}, "top_eV": {"r²SCAN+rVV10": -1.24, "rev-vdW-DF2": -0.91, "optB88-vdW": -1.17, "HSE06-D3(BJ)": -1.31, "ωB97M-V": -1.13, "spread": "0.40 eV (32%)"}, "reaction_energy_with_the_by_product_in_the_gas_eV": {"r²SCAN+rVV10": -1.42, "rev-vdW-DF2": -1.22, "optB88-vdW": -1.41, "HSE06-D3(BJ)": -1.55, "ωB97M-V": -1.45, "spread": "0.33 eV (23%)"}, "desorption_barrier_of_the_by_product_eV": {"r²SCAN+rVV10": 0.31, "rev-vdW-DF2": 0.17, "optB88-vdW": 0.3, "HSE06-D3(BJ)": 0.27, "ωB97M-V": 0.35, "spread": "0.18 eV (58%)"}, "vibrations": "calculated", "log10_prefactor_per_second_at_250_C": 13.4}, "log10_rate_of_the_fastest_reaction_per_site_per_second": {"r²SCAN+rVV10": [1.4, 3.6, 4.0], "rev-vdW-DF2": [2.9, 4.0, 4.0], "optB88-vdW": [3.0, 4.0, 4.1], "HSE06-D3(BJ)": [0.5, 2.9, 3.9], "ωB97M-V": [-1.8, 1.1, 3.1], "spread": [4.8, 2.9, 1.0]}, "other_reactions": [{"equation": "HfCpCl₃ → Hf(C₅H₅)Cl₂* + Cl*", "r²SCAN+rVV10": {"top_eV": -1.72, "reaction_energy_eV": -2.12}, "notes_on_the_results": {"doubts": ["At 250 °C its product mostly falls back."]}}, {"equation": "O–H* + HfCpCl₃ → O–Hf(C₅H₅)Cl₂* + HCl", "doubts": ["Some of these results are doubtful; see the notes after them."], "r²SCAN+rVV10": {"top_eV": -1.21, "reaction_energy_with_the_by_product_in_the_gas_eV": -1.07}, "notes_on_the_results": {"doubts": ["Its top is a constrained structure, and no saddle."]}}]}}, "comparison": {"about": "These are calculated steps on ideal slabs, and no forecast of whether or where a film grows, even where the methods agree. A rule that we built on such steps called 22 of 50 published cases of selective deposition rightly (44%), where always saying “no selectivity” gets 25. What follows comes from the same states as the rates above. The precursor's uptake is how often an empty site gains it for at least a second. Where the bound molecule stays that long, every collision is assumed to count, less any that a calculated saddle before that state turns back. Otherwise it's the collisions times the chance of its likeliest reaction that leaves its central atom there. It has a range where a product can fall back or carry that atom off, or where the whole molecule, if it ignored its neighbours, would fill most sites but leaves within a second, as the further step that uses that state up takes a second or no time. Where r²SCAN+rVV10 has a by-product leave within that second, its calculated exit is the further step, and gives no range.", "log10_of_the_precursor's_uptake_on_Cu(111)_over_that_on_HfO₂": {"r²SCAN+rVV10": ["-2.9 to 0.0", "-5.7 to 0.0", "-7.6 to 0.0"], "rev-vdW-DF2": ["-9.6 to -0.1", "-11.2 to -0.6", "-12.2 to -1.3"], "optB88-vdW": ["-8.9 to 0.0", "-10.6 to -0.3", "-11.7 to -0.8"], "spread": [6.7, 5.5, 4.6]}, "at_250_C": "By r²SCAN+rVV10, on Cu(111) the precursor is taken up by reacting (HfCpCl₃ → Hf(C₅H₅)Cl₂* + Cl*), at about 10^-2 s⁻¹, or at about 10^4 s⁻¹ if that product, which can fall back, is used up at once. On HfO₂ the precursor binds by 2.4 eV and stays, and is assumed to be taken up at every collision, which is an upper limit, as any barrier on its way in is left out. Its calculated uptake is left undecided between the two by all 3 methods."}, "run_times": {"about": "Measured hours of all the calculations that this pair draws on, most of which other records share. A card is a GPU.", "programs": ["dft", "dft", "PET-MAD-S 1.6.0", "simple-dftd3 1.7"], "r²SCAN+rVV10": {"core_hours": 490.44}, "rev-vdW-DF2": {"core_hours": 19.99}, "optB88-vdW": {"core_hours": 19.94}, "HSE06-D3(BJ)": {"core_hours": 9.07, "card_hours": 0.05}, "ωB97M-V": {"core_hours": 44.99, "card_hours": 0.12}, "searches, and other runs": {"core_hours": 132.62, "card_hours": 0.11}}}